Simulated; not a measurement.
{"formula": "RbTeS3", "space_group": "P-1", "property": "electric field gradients and quadrupole couplings", "method": {"name": "r²SCAN+rVV10", "program": "dft", "known_error": "In our tests on 74 crystals, 83 quadrupole couplings of various elements lay typically 10% from the measured ones, and within 25% four times in five, though small ones can be far off."}, "notes": ["The gradients are for atoms at rest. Vzz is the tensor's principal value of largest size. A coupling is the size of eQVzz/h, for the isotope's tabulated quadrupole moment Q (Stone, IAEA, INDC(NDS)-0833, 2021). A site's number counts its element's sites in the structure's order.", "Spin–orbit coupling is left out, which can move the gradients at and beside Te. In our tests it moved some heavy elements' by next to nothing, and Bi's in Bi₂Se₃ by over half.", "The remaining notes are on the crystal's structure and ground state.", "The gap in r²SCAN+rVV10 is typically 20 to 30% too narrow, by our tests."], "caution": "Some of these results are doubtful; see the notes after them.", "values": {"sites": {"Rb": {"Vzz_1e21_V_per_m2": 1.48, "asymmetry": 0.85, "Vzz_axis": "at 64° to its shortest bond (to S)", "isotope": "87Rb", "quadrupole_coupling_size_MHz": 4.77, "highest_NQR_line_MHz": 2.66}, "Te": {"Vzz_1e21_V_per_m2": -33.3, "asymmetry": 0.37}, "S1": {"Vzz_1e21_V_per_m2": -15.3, "asymmetry": 0.92, "isotope": "33S", "quadrupole_coupling_size_MHz": 25.6, "highest_NQR_line_MHz": 14.5}, "S2": {"Vzz_1e21_V_per_m2": 22.4, "asymmetry": 0.25, "isotope": "33S", "quadrupole_coupling_size_MHz": 37.6, "highest_NQR_line_MHz": 19.0}, "S3": {"Vzz_1e21_V_per_m2": 22.4, "asymmetry": 0.89, "isotope": "33S", "quadrupole_coupling_size_MHz": 37.6, "highest_NQR_line_MHz": 21.2}}}, "structure": {"cell": {"a": 6.636, "b": 6.312, "c": 8.403, "alpha": 69.32, "beta": 69.66, "gamma": 65.97}, "sites": [["Rb", "2i", 0.0111, 0.3089, 0.3464], ["Te", "2i", 0.2988, -0.0115, 0.8771], ["S", "2i", 0.0654, 0.8472, 0.2037], ["S", "2i", 0.3228, 0.3174, 0.9247], ["S", "2i", 0.4944, 0.139, 0.5434]], "relaxed_in": "r²SCAN+rVV10", "starting_structure": "a calculated one from the Alexandria database"}, "ground_state": {"method": "r²SCAN+rVV10", "program": "dft", "energy_above_hull_meV_per_atom": 6, "magnetic_order": "none"}, "notes_on_the_results": {"notes": ["Where the asymmetry is near 1, Vzz's sign and axis say little.", "The remaining notes are on the crystal's structure and ground state.", "The crystal lies 6 meV per atom above another structure of this formula, one built by analogy in space group P2_1/c."]}, "run_times": {"this_property": ["r²SCAN+rVV10 single point with electric field gradients (10 atoms, 144 k-points): 7 s on 16 vCPUs (AMD EPYC)."]}}